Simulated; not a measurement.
{"material": "amorphous La₁O₀.₉₁N₀.₃₉ on monolayer MoTe₂", "family": "amorphous insulators on monolayer channels", "design": {"channel": "MoTe2", "host": "La", "guest": null, "share": 0.3, "nitrogen": 0.3}, "what": "one periodic stack of partly crystallised La₁O₀.₉₁N₀.₃₉ and monolayer MoTe₂, with two interfaces", "formula": "La54Mo12H8N22O52Te24", "method": "A stack is periodic, with one perfect trigonal prismatic sheet of 12 formula units between the two faces of a film of the insulator. The film was melted and quenched alone by the learned potential PET-MAD, with every mass set to 25 u, and four hydrogens on each face, which extra anions balance (two H₂O in an oxide). Restraints kept it within 21 Å, the anions apart, and each hydrogen on an anion near its face. That potential, with D3's dispersion, laid the sheet on the film and set the stack's height. Then r²SCAN+rVV10 relaxed its atoms for up to about eight steps at Γ, and r²SCAN at one other k-point lined up the sheet and the film's middle by the potentials at their atoms. The insulator's edges are medians over 6 cells of the glass alone, which PET-MAD quenched and r²SCAN relaxed. They are from PBE0 with 1/ε∞ of exact exchange, in one snapshot of PET-MAD's zero-point and 300 K vibrations. The sheet is cut from the 2H crystal, as r²SCAN+rVV10 relaxes that. Its edges are the free sheet's in HSE06, each moved as spin–orbit coupling moves r²SCAN's. The code is our DFT code, but for the crystal, the spin–orbit shifts and the glass's ε∞, which are VASP's.", "check_against_measurements": {"summary": "This method failed its check, against 20 barriers for holes by photoemission on MoS₂ and WS₂ of one or more layers. A change of insulator was 1.31 eV off (root mean square), where 0.5 was allowed and predicting no change gives 1.28. The values were 1.0 eV off, and the worst, one each of TiO₂ and ZnO, 2.5 eV. Three changes of channel on silica were 0.95 eV off, against 0.57. Six conduction edges by internal photoemission were from 0.4 eV too low to 1.4 eV too high. These figures are from before hydrogen was tethered to the anions in the melt. The channel's gap, which the barrier for electrons subtracts, is unchecked, as are the density, the permittivity and the bonds.", "properties": {}}, "caveats": ["The barriers rest on the dipoles of the film's faces, which the potential and the assumed amount of hydrogen set, and the standard errors leave that out. The potential feels no long-range field, and nothing keeps a film unpolarised. So a stack's barriers are for the film's middle, between faces whose own can differ by 2 eV. An insulator that is grown on a sheet may meet it quite differently, and its screening of the sheet's gap isn't included.", "A stack has a gap if r²SCAN gives it over 0.3 eV at its one k-point. The others are averaged in, and the mean is unsound if they are the majority.", "By our own rule, a cell is partly crystallised if its cations' strongest Bragg peak is over half a perfect crystal's. Glassy ones have 0.15 to 0.4 of it, and some lie between.", "The hybrid's gaps of these glasses can miss those of real films by about 2 eV either way. Silica's is 9.9 eV against a measured 8.9 (Afanas'ev and Stesmans, 2000).", "The quick quench leaves defects in some films, such as molecules of water, or silicon with under four anions."], "this_stack": {"electron_barrier_ev": null, "hole_barrier_ev": null, "r2scan_gap_at_one_k_point_ev": 0.09}, "mean_of_all_stacks": {"electron_barrier_ev": null, "hole_barrier_ev": null, "percent_with_a_gap": 0.0}, "partly_crystallised": true, "strongest_bragg_peak_of_the_cations": 0.668, "closest_pair_across_without_hydrogen": {"atoms": "Te–O", "angstrom": 3.17}, "hydrogens_on_no_anion": 0, "oxygens_with_two_or_more_hydrogens": 0, "quench_ps": 15.9, "structure_from_learned_potential": {"lattice_angstrom": [[12.271, 0.0, 0.0], [-6.135, 10.627, 0.0], [0.0, 0.0, 25.979]], "sites_fractional": [["Mo", 0.1793, 0.6524, 0.0706], ["Te", 0.8392, 0.3207, 0.0032], ["Te", 0.8397, 0.3185, 0.1443], ["Mo", 0.344, 0.9896, 0.0707], ["Te", 0.0045, 0.6487, 0.0058], ["Te", 0.0082, 0.6519, 0.139], ["Mo", 0.1775, 0.1514, 0.0717], ["Te", 0.8414, 0.8186, 0.0021], ["Te", 0.8446, 0.8224, 0.1444], ["Mo", 0.3367, 0.4834, 0.0723], ["Te", 0.0092, 0.1546, 0.005], ["Te", 0.0096, 0.155, 0.139], ["Mo", 0.5109, 0.8194, 0.071], ["Te", 0.1742, 0.4845, 0.0004], ["Te", 0.1759, 0.4906, 0.1417], ["Mo", 0.5106, 0.3184, 0.0722], ["Te", 0.174, 0.9847, 0.0019], ["Te", 0.1768, 0.9875, 0.1404], ["Mo", 0.6792, 0.6567, 0.0743], ["Te", 0.3431, 0.3183, 0.0032], ["Te", 0.342, 0.3181, 0.1396], ["Mo", 0.8404, 0.9822, 0.0726], ["Te", 0.5072, 0.6471, 0.0055], ["Te", 0.507, 0.6521, 0.1414], ["Mo", 0.6742, 0.1557, 0.0731], ["Te", 0.3443, 0.821, 0.0012], ["Te", 0.3474, 0.8224, 0.1378], ["Mo", 0.8361, 0.48, 0.0741], ["Te", 0.5102, 0.1545, 0.0013], ["Te", 0.507, 0.1527, 0.1423], ["Mo", 0.0068, 0.8224, 0.0723], ["Te", 0.6761, 0.4894, 0.005], ["Te", 0.6728, 0.4853, 0.1433], ["Mo", 0.0076, 0.3265, 0.0726], ["Te", 0.6772, 0.9895, 0.0039], ["Te", 0.6746, 0.9861, 0.141], ["O", 0.3185, 0.4046, 0.5876], ["O", 0.2355, 0.545, 0.6973], ["La", 0.4258, 0.5855, 0.8659], ["La", 0.3282, 0.7231, 0.7608], ["O", 0.0197, 0.0852, 0.8383], ["La", 0.4506, 0.982, 0.871], ["O", 0.804, 0.504, 0.8066], ["O", 0.2081, 0.8522, 0.6211], ["N", 0.112, 0.4759, 0.3629], ["La", 0.7566, 0.9677, 0.6327], ["N", 0.1956, 0.1634, 0.6777], ["O", 0.096, 0.2877, 0.7664], ["N", 0.5918, 0.0043, 0.3739], ["O", 0.0887, 0.6143, 0.5042], ["O", 0.6217, 0.078, 0.6179], ["N", 0.3496, 0.726, 0.5816], ["La", 0.7781, 0.98, 0.3832], ["O", 0.8948, 0.8998, 0.4324], ["La", 0.518, 0.8972, 0.2942], ["La", 0.7899, 0.9614, 0.8451], ["La", 0.6918, 0.4132, 0.2842], ["La", 0.8894, 0.879, 0.5234], ["La", 0.9474, 0.7096, 0.7708], ["N", 0.3184, 0.7616, 0.3451], ["La", 0.2307, 0.2293, 0.52], ["N", 0.3248, 0.3971, 0.3563], ["O", 0.9901, 0.532, 0.2746], ["La", 0.1301, 0.6214, 0.8688], ["O", 0.9234, 0.6101, 0.5927], ["La", 0.0108, 0.069, 0.2743], ["La", 0.4211, 0.3048, 0.6437], ["La", 0.5425, 0.1841, 0.5439], ["N", 0.0462, 0.129, 0.5692], ["N", 0.7684, 0.6185, 0.3091], ["O", 0.6551, 0.3734, 0.8971], ["La", 0.3181, 0.0809, 0.2905], ["O", 0.1006, 0.9246, 0.5178], ["O", 0.2086, 0.1744, 0.4334], ["La", 0.3218, 0.4237, 0.756], ["O", 0.762, 0.9337, 0.291], ["O", 0.1004, 0.3241, 0.4879], ["La", 0.0924, 0.2976, 0.8609], ["La", 0.6537, 0.0635, 0.7451], ["La", 0.5204, 0.8362, 0.5202], ["La", 0.1212, 0.9957, 0.6169], ["O", 0.4135, 0.9432, 0.7369], ["N", 0.4483, 0.9811, 0.5071], ["La", 0.7734, 0.2945, 0.6436], ["N", 0.1955, 0.8088, 0.2408], ["La", 0.6582, 0.7199, 0.285], ["La", 0.7579, 0.2915, 0.8499], ["La", 0.127, 0.3028, 0.4], ["O", 0.8835, 0.1841, 0.6551], ["La", 0.1026, 0.606, 0.6307], ["O", 0.1122, 0.6513, 0.7799], ["O", 0.8302, 0.1697, 0.44], ["O", 0.3405, 0.0715, 0.3808], ["La", 0.9348, 0.3432, 0.3134], ["La", 0.6676, 0.737, 0.7481], ["O", 0.6148, 0.4172, 0.5881], ["O", 0.4918, 0.4956, 0.6939], ["O", 0.7826, 0.3033, 0.5473], ["O", 0.4659, 0.653, 0.7812], ["O", 0.4346, 0.997, 0.2582], ["O", 0.072, 0.4337, 0.5869], ["O", 0.9373, 0.4778, 0.6825], ["La", 0.105, 0.2877, 0.6344], ["N", 0.352, 0.7154, 0.4596], ["La", 0.1364, 0.6404, 0.4121], ["La", 0.107, 0.9583, 0.4061], ["O", 0.3022, 0.362, 0.8739], ["O", 0.3458, 0.7774, 0.8515], ["La", 0.7883, 0.6785, 0.4044], ["O", 0.8646, 0.1696, 0.8913], ["La", 0.557, 0.506, 0.5195], ["La", 0.7522, 0.595, 0.8738], ["La", 0.6746, 0.2095, 0.4154], ["La", 0.9923, 0.7222, 0.3013], ["N", 0.0853, 0.9527, 0.3142], ["La", 0.0116, 0.4286, 0.7552], ["La", 0.3993, 0.9217, 0.4117], ["O", 0.4315, 0.6323, 0.2818], ["N", 0.6154, 0.7901, 0.8977], ["La", 0.7579, 0.6315, 0.6257], ["La", 0.0151, 0.0746, 0.746], ["O", 0.5589, 0.2134, 0.8068], ["La", 0.4153, 0.2962, 0.4008], ["O", 0.7981, 0.2712, 0.7584], ["La", 0.2437, 0.5277, 0.5199], ["O", 0.7783, 0.641, 0.4964], ["La", 0.331, 0.0779, 0.7586], ["O", 0.9676, 0.159, 0.3427], ["O", 0.3453, 0.1549, 0.5756], ["O", 0.6352, 0.0302, 0.8317], ["N", 0.7871, 0.9728, 0.7516], ["O", 0.8847, 0.8587, 0.6197], ["La", 0.3499, 0.3929, 0.2723], ["La", 0.4359, 0.6231, 0.6369], ["O", 0.7706, 0.6289, 0.713], ["N", 0.0063, 0.7305, 0.3919], ["La", 0.4474, 0.2884, 0.8657], ["La", 0.2167, 0.5992, 0.2857], ["La", 0.23, 0.8329, 0.5316], ["La", 0.4178, 0.6132, 0.3922], ["N", 0.0121, 0.7273, 0.8709], ["N", 0.6408, 0.7387, 0.3749], ["N", 0.7565, 0.3402, 0.3491], ["O", 0.5575, 0.5086, 0.8336], ["O", 0.1239, 0.3599, 0.261], ["O", 0.3952, 0.2882, 0.7724], ["O", 0.2216, 0.183, 0.2532], ["N", 0.3883, 0.4637, 0.4674], ["La", 0.0978, 0.9542, 0.8627], ["La", 0.4312, 0.9162, 0.6434], ["La", 0.8743, 0.5154, 0.5187], ["La", 0.6264, 0.3996, 0.7526], ["O", 0.5742, 0.2605, 0.6842], ["O", 0.6036, 0.672, 0.5788], ["O", 0.983, 0.4145, 0.8487], ["O", 0.2329, 0.5165, 0.8227], ["N", 0.5564, 0.8292, 0.6752], ["O", 0.7571, 0.9672, 0.5394], ["O", 0.5673, 0.3106, 0.4699], ["N", 0.3132, 0.052, 0.8504], ["O", 0.1051, 0.9435, 0.7716], ["N", 0.8153, 0.7747, 0.8171], ["La", 0.9022, 0.1986, 0.524], ["O", 0.4784, 0.3076, 0.3043], ["H", 0.106, 0.3457, 0.2247], ["H", 0.2921, 0.8742, 0.2456], ["H", 0.1902, 0.7501, 0.2119], ["H", 0.1613, 0.8588, 0.2218], ["H", 0.8485, 0.1577, 0.9277], ["H", 0.5689, 0.8251, 0.9184], ["H", 0.6691, 0.7806, 0.9254], ["H", 0.9959, 0.7339, 0.9093]]}, "structure_after_r2scan": {"lattice_angstrom": [[12.271, 0.0, 0.0], [-6.135, 10.627, 0.0], [0.0, 0.0, 25.979]], "sites_fractional": [["Mo", 0.2142, 0.6604, 0.0699], ["Te", 0.8588, 0.3346, 0.0013], ["Te", 0.8596, 0.3316, 0.1432], ["Mo", 0.3694, 0.9916, 0.0719], ["Te", 0.0333, 0.6617, 0.0073], ["Te", 0.0342, 0.6616, 0.1344], ["Mo", 0.2081, 0.1615, 0.0725], ["Te", 0.8699, 0.8242, 0.9904], ["Te", 0.8751, 0.8268, 0.1551], ["Mo", 0.3447, 0.4765, 0.0723], ["Te", 0.0193, 0.1551, 0.0156], ["Te", 0.0186, 0.1567, 0.129], ["Mo", 0.529, 0.8274, 0.071], ["Te", 0.1977, 0.4935, 0.9967], ["Te", 0.1986, 0.4993, 0.1438], ["Mo", 0.5142, 0.3158, 0.072], ["Te", 0.1987, 0.9928, 0.0033], ["Te", 0.2007, 0.9944, 0.1405], ["Mo", 0.7251, 0.6994, 0.0742], ["Te", 0.3584, 0.3215, 0.0007], ["Te", 0.3593, 0.3246, 0.1444], ["Mo", 0.8412, 0.9406, 0.0728], ["Te", 0.5268, 0.6496, 0.0089], ["Te", 0.5283, 0.6558, 0.1386], ["Mo", 0.694, 0.1742, 0.0719], ["Te", 0.3705, 0.8308, 0.9996], ["Te", 0.371, 0.8275, 0.1415], ["Mo", 0.8578, 0.4908, 0.0725], ["Te", 0.5264, 0.1598, 0.0006], ["Te", 0.5271, 0.1612, 0.1432], ["Mo", 0.0224, 0.8353, 0.0719], ["Te", 0.6901, 0.5005, 0.0087], ["Te", 0.6882, 0.4966, 0.1382], ["Mo", 0.0326, 0.3538, 0.0715], ["Te", 0.702, 0.0002, 0.0066], ["Te", 0.6988, 0.9978, 0.1385], ["O", 0.3178, 0.4032, 0.5783], ["O", 0.2278, 0.5348, 0.6949], ["La", 0.4262, 0.5918, 0.863], ["La", 0.3268, 0.727, 0.7586], ["O", 0.0141, 0.0871, 0.8392], ["La", 0.4479, 0.9894, 0.8665], ["O", 0.804, 0.5075, 0.8091], ["O", 0.1915, 0.8463, 0.6238], ["N", 0.1204, 0.4796, 0.3619], ["La", 0.7564, 0.978, 0.6333], ["N", 0.1923, 0.1694, 0.6785], ["O", 0.0962, 0.2877, 0.7673], ["N", 0.601, 0.0192, 0.3785], ["O", 0.0815, 0.6176, 0.5013], ["O", 0.6272, 0.0844, 0.6154], ["N", 0.3231, 0.7126, 0.5843], ["La", 0.785, 0.981, 0.3822], ["O", 0.8781, 0.8821, 0.4326], ["La", 0.5362, 0.9229, 0.297], ["La", 0.7851, 0.9672, 0.847], ["La", 0.6639, 0.3813, 0.2831], ["La", 0.8617, 0.8589, 0.5238], ["La", 0.9478, 0.7066, 0.7699], ["N", 0.3254, 0.7693, 0.3462], ["La", 0.201, 0.1923, 0.5239], ["N", 0.3433, 0.4074, 0.3796], ["O", 0.0022, 0.527, 0.2704], ["La", 0.1293, 0.6247, 0.8674], ["O", 0.8937, 0.5831, 0.5947], ["La", 0.0023, 0.0588, 0.2685], ["La", 0.4148, 0.3012, 0.6426], ["La", 0.5409, 0.1847, 0.5446], ["N", 0.0251, 0.1229, 0.5775], ["N", 0.7344, 0.5897, 0.3043], ["O", 0.6502, 0.3754, 0.8985], ["La", 0.3068, 0.0606, 0.2905], ["O", 0.0819, 0.9262, 0.5301], ["O", 0.1851, 0.1503, 0.4352], ["La", 0.3211, 0.4229, 0.7538], ["O", 0.7574, 0.9434, 0.2884], ["O", 0.1029, 0.3157, 0.4938], ["La", 0.0934, 0.3004, 0.862], ["La", 0.6553, 0.0761, 0.7447], ["La", 0.5121, 0.8308, 0.5262], ["La", 0.0971, 0.9824, 0.6227], ["O", 0.4117, 0.9498, 0.7366], ["N", 0.4345, 0.9765, 0.5121], ["La", 0.7892, 0.3142, 0.6379], ["N", 0.1861, 0.8098, 0.2425], ["La", 0.651, 0.7197, 0.2822], ["La", 0.7584, 0.2929, 0.8539], ["La", 0.1194, 0.2956, 0.4069], ["O", 0.8814, 0.1938, 0.6634], ["La", 0.0946, 0.6105, 0.632], ["O", 0.1122, 0.6537, 0.7782], ["O", 0.8628, 0.1867, 0.4343], ["O", 0.3085, 0.037, 0.3809], ["La", 0.9451, 0.3455, 0.3125], ["La", 0.6694, 0.7378, 0.7486], ["O", 0.5962, 0.4172, 0.5792], ["O", 0.4977, 0.5017, 0.6865], ["O", 0.7746, 0.3004, 0.536], ["O", 0.4621, 0.6525, 0.7764], ["O", 0.4561, 0.02, 0.2574], ["O", 0.0416, 0.424, 0.5881], ["O", 0.9332, 0.4868, 0.6874], ["La", 0.0998, 0.2898, 0.6373], ["N", 0.3566, 0.7122, 0.4638], ["La", 0.1349, 0.6451, 0.4087], ["La", 0.08, 0.9419, 0.3968], ["O", 0.3037, 0.3678, 0.8734], ["O", 0.3467, 0.7807, 0.8484], ["La", 0.7617, 0.6595, 0.4026], ["O", 0.8702, 0.1795, 0.8958], ["La", 0.5248, 0.4933, 0.5167], ["La", 0.7511, 0.5996, 0.8745], ["La", 0.7015, 0.2268, 0.4177], ["La", 0.9584, 0.683, 0.2991], ["N", 0.0644, 0.9217, 0.303], ["La", 0.0096, 0.4265, 0.7558], ["La", 0.4054, 0.9252, 0.4168], ["O", 0.423, 0.6086, 0.2867], ["N", 0.6128, 0.7921, 0.8995], ["La", 0.7333, 0.6167, 0.6269], ["La", 0.0073, 0.0756, 0.7473], ["O", 0.5522, 0.2051, 0.8091], ["La", 0.4047, 0.2584, 0.4062], ["O", 0.7909, 0.2816, 0.7623], ["La", 0.2206, 0.5289, 0.522], ["O", 0.7522, 0.6285, 0.4956], ["La", 0.3193, 0.0763, 0.7581], ["O", 0.9854, 0.1436, 0.343], ["O", 0.3386, 0.1447, 0.5783], ["O", 0.6427, 0.0439, 0.8333], ["N", 0.7792, 0.973, 0.7521], ["O", 0.861, 0.8443, 0.6216], ["La", 0.3413, 0.3823, 0.2899], ["La", 0.4263, 0.6234, 0.6364], ["O", 0.7694, 0.6267, 0.7144], ["N", 0.9821, 0.7107, 0.3879], ["La", 0.4462, 0.2924, 0.8635], ["La", 0.2251, 0.6125, 0.2828], ["La", 0.2185, 0.838, 0.5335], ["La", 0.4202, 0.6316, 0.3891], ["N", 0.0067, 0.7265, 0.8708], ["N", 0.6416, 0.7471, 0.369], ["N", 0.7645, 0.3453, 0.346], ["O", 0.5566, 0.5135, 0.8328], ["O", 0.1381, 0.37, 0.2619], ["O", 0.4035, 0.293, 0.7669], ["O", 0.2193, 0.1801, 0.2627], ["N", 0.385, 0.4417, 0.44], ["La", 0.0875, 0.9522, 0.8635], ["La", 0.4304, 0.9258, 0.6416], ["La", 0.8612, 0.5156, 0.5155], ["La", 0.6371, 0.3977, 0.7514], ["O", 0.5946, 0.2805, 0.6768], ["O", 0.5807, 0.6686, 0.569], ["O", 0.9829, 0.4174, 0.8493], ["O", 0.2306, 0.52, 0.8215], ["N", 0.5482, 0.8358, 0.6686], ["O", 0.7488, 0.9656, 0.5365], ["O", 0.5628, 0.2974, 0.4665], ["N", 0.3024, 0.0543, 0.8499], ["O", 0.0952, 0.9409, 0.77], ["N", 0.8124, 0.7815, 0.8185], ["La", 0.8968, 0.1954, 0.5247], ["O", 0.4604, 0.2822, 0.3137], ["H", 0.1258, 0.3475, 0.2259], ["H", 0.2809, 0.8716, 0.238], ["H", 0.1584, 0.7573, 0.2095], ["H", 0.1393, 0.8596, 0.2414], ["H", 0.8433, 0.143, 0.9304], ["H", 0.5595, 0.8219, 0.9187], ["H", 0.6705, 0.7927, 0.9282], ["H", 0.0017, 0.7264, 0.9106]]}, "definitions": "The barrier for holes is the channel's valence edge less the insulator's, and that for electrons is the insulator's conduction edge less the channel's. By our own rule, the glass's valence edge passes over one filled level for every 20 anions, which in oxides usually puts it 0.2 to 0.7 eV under the highest, and with nitrogen can put it further. Its conduction edge passes over up to as many empty levels that are spread over fewer than ten atoms.", "notes_on_the_results": {"why_null": "Most of this design's stacks have no gap, so charge can cross their interfaces and pin the line-up. The mean barriers are left null, as are those of each stack with no gap."}, "run_times": ["r²SCAN and HSE06 on the channel in our DFT code, 2 runs (3 to 12 atoms): 17 to 235 s each on 16 vCPUs (AMD EPYC, Intel Xeon).", "melt, quench and vibrations of the glass with PET-MAD, 6 runs (92 atoms): 809 to 1,671 s each on 4 vCPUs (AMD EPYC, Intel Xeon).", "r²SCAN relaxation of the glass in our DFT code, 6 runs (92 atoms): 412 to 1,314 s each on 16 vCPUs (AMD EPYC).", "levels of the glass in our DFT code, once with HSE06 and twice with dielectric-dependent PBE0, 6 runs (92 atoms): 327 to 481 s each on 16 vCPUs (AMD EPYC).", "melt and quench of the film with PET-MAD, 16 runs (136 atoms): 1,942 to 4,006 s each on 4 vCPUs (AMD EPYC).", "relaxation of the sheet on the film with PET-MAD and D3, 16 runs (172 atoms): 446 to 1,077 s each on 4 vCPUs (AMD EPYC).", "r²SCAN+rVV10 relaxation of the stack in our DFT code, 16 runs (172 atoms): 159 to 588 s each on 16 vCPUs (AMD EPYC, Intel Xeon)."]}